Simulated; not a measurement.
{"formula": "Cs2BeF4", "space_group": "Pnma", "property": "dielectric response", "method": {"name": "r²SCAN perturbation theory, at 0 K", "program": "dft", "known_error": "In our tests against measurements, in r²SCAN, electronic permittivities of main-group and closed-shell compounds were typically 4% too high (65 crystals), and static ones under 20 were 4% off (85, mostly measured at room temperature)."}, "notes": ["The indices and the reflectance, at normal incidence, hold well below the gap and above the vibrations, and the polarisability is by Clausius and Mossotti's relation. A single permittivity is a mean over directions, and the single index and the reflectance follow from the mean electronic permittivity. The principal indices are listed lowest first, and the birefringence is their spread.", "Tensors have x along a and y in the plane of a and b, and a Born tensor is that of the atom at its site's listed position, with a row for each direction of the field. An element's sites are numbered in the structure's order.", "The listed frequencies are harmonic, at Γ and transverse, with each degenerate set given once. Stability away from Γ wasn't calculated.", "The remaining notes are on the crystal's structure and ground state.", "The gap of a halide in r²SCAN is typically 25 to 35% too narrow, by our tests."], "caution": "The crystal's structure or ground state is in some doubt; see the notes after the results.", "values": {"static_permittivity": 6.72, "electronic_permittivity": 2.18, "ionic_permittivity": 4.54, "refractive_index": 1.48, "principal_refractive_indices": [1.475, 1.475, 1.476], "birefringence": 0.001, "reflectance_below_the_gap": 0.037, "electronic_polarisability_Å3_per_formula_unit": 8.99, "static_permittivity_tensor": [[6.29, 0, 0], [0, 7.03, 0], [0, 0, 6.83]], "electronic_permittivity_tensor": [[2.18, 0, 0], [0, 2.18, 0], [0, 0, 2.18]], "born_charges_e": [{"site": "Cs1", "mean": 1.34, "tensor": [[1.38, 0, 0], [0, 1.31, 0], [0, 0, 1.33]]}, {"site": "Cs2", "mean": 1.33, "tensor": [[1.33, 0, 0.03], [0, 1.35, 0], [0.03, 0, 1.32]]}, {"site": "Be", "mean": 1.79, "tensor": [[1.78, 0, 0.02], [0, 1.8, 0], [0.02, 0, 1.8]]}, {"site": "F1", "mean": -1.12, "tensor": [[-1.01, 0, -0.07], [0, -1.02, 0], [-0.08, 0, -1.34]]}, {"site": "F2", "mean": -1.1, "tensor": [[-1.35, 0, 0.03], [0, -0.94, 0], [0.02, 0, -1.0]]}, {"site": "F3", "mean": -1.12, "tensor": [[-1.07, -0.09, 0.05], [-0.09, -1.25, 0.17], [0.05, 0.17, -1.05]]}], "infrared_active_frequencies_cm-1": [45, 55, 66, 67, 70, 70, 80, 89, 95, 101, 108, 112, 114, 116, 122, 144, 249, 250, 260, 364, 367, 371, 372, 375, 542, 542, 790, 796, 810, 819, 836], "permittivity_that_each_adds": [0.02, 0.08, 0.13, 0.01, 0.11, 0.07, 0.54, 0.05, 0.12, 0.82, 0.12, 0.32, 0.71, 0.74, 0.3, 0.06, 0.0, 0.0, 0.0, 0.0, 0.0, 0.01, 0.01, 0.0, 0.0, 0.0, 0.1, 0.1, 0.09, 0.0, 0.0], "other_optical_frequencies_cm-1": [43, 47, 49, 50, 52, 54, 57, 61, 62, 62, 63, 65, 75, 82, 83, 83, 87, 94, 101, 104, 104, 107, 112, 113, 116, 118, 121, 121, 134, 245, 250, 252, 254, 254, 363, 364, 370, 373, 373, 373, 380, 542, 543, 787, 796, 797, 798, 798, 823, 841], "highest_polar_longitudinal_frequency_cm-1": 864}, "structure": {"cell": {"a": 8.155, "b": 6.129, "c": 10.698}, "sites": [["Cs", "4c", 0.0149, 0.25, 0.1878], ["Cs", "4c", 0.3369, 0.25, 0.905], ["Be", "4c", 0.256, 0.25, 0.5838], ["F", "4c", 0.1947, 0.25, 0.4454], ["F", "4c", 0.4458, 0.25, 0.5918], ["F", "8d", 0.1872, 0.0425, 0.6494]], "relaxed_in": "r²SCAN", "starting_structure": "a calculated one from the Materials Project"}, "ground_state": {"method": "r²SCAN", "program": "dft", "energy_above_hull_meV_per_atom": 0, "magnetic_order": "none"}, "notes_on_the_results": {"notes": ["Of the 4.54 that the ions add to the mean permittivity, 0.82 comes from the vibration at 101 cm⁻¹ (kinetic energy 70% F and 24% Cs), 0.74 from that at 116 cm⁻¹ (81% F and 15% Cs) and 0.71 from that at 114 cm⁻¹ (74% F and 20% Cs). The lowest vibration that adds 0.1 or more is at 66 cm⁻¹ (90% Cs), and adds 0.13. The polar vibrations' mean frequency, weighted by what each adds and taken over inverse squares, is 102 cm⁻¹. That leaves out those under 66 cm⁻¹, which together add only 0.10.", "The lowest optical vibration's kinetic energy is 81% Cs and 18% F, and the highest one's 83% Be and 17% F.", "The structure's symmetry forbids piezoelectricity.", "The remaining notes are on the crystal's structure and ground state.", "Learned potentials relaxed some other structures of this formula and put them higher, and DFT didn't calculate them, so one may still be lower."]}, "run_times": {"this_property": ["r²SCAN DFPT Γ-point phonons, permittivity and Born charges with their ground state (28 atoms, 24 k-points, further k-points of its own for the field's response): 61 s on 16 vCPUs (AMD EPYC)."]}}